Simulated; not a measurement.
{"step": "SiHI3* → SiI3* + H*", "face": "tetragonal WSi₂(112)", "about": "Part of a network of reactions for the thermal atomic layer deposition of WSi2 on itself. The slab was cut from the crystal at rev-vdW-DF2's lattice (a = 3.226, c = 7.858 Å), and is 8.4 Å thick, with its lowest 57% of atoms held and Si outermost. In rev-vdW-DF2 it had the lowest surface energy of 19 endings of 9 low-index faces that aren't polar, each in its smallest cell, at chemical potentials midway between those of the film's equilibria with its two neighbouring solids. In rev-vdW-DF2's tests of this slab with Cl, CO and an adatom, a finer k-mesh than the energies' moved an energy of adsorption by up to 0.005 eV (0.3%), a wider cell (where the site was the same) by 0.04 eV (2.4%), and more held layers by 0.09 eV (5.5%), where the percentages are of those energies' mean size. Its outer atoms shift off their symmetric places, in patterns that lie within 0.02 eV a cell of one another. The film is taken to be this form of the crystal, though it may grow in another, or be amorphous.", "method": "Plane-wave PAW DFT in our DFT code. rev-vdW-DF2 made the structures and vibrations, from starts that learned potentials proposed, and r²SCAN+rVV10, optB88-vdW and RPBE are single points on those structures. optB88-vdW is close kin to rev-vdW-DF2, so their agreement shows little, and RPBE has no dispersion, so it binds large fragments too weakly. A star marks what is adsorbed. Each fragment is alone in its cell on a clean face, where a film that grows is crowded and rough. Energies are electronic, with no zero-point energy unless they say so. The slab is W24Si60, with its lowest 48 atoms held, in a cell of 1.24 nm² by 27.5 Å, with a dipole correction. Its k-mesh is 2×2 shifted for structures and 3×3 for energies, which are extrapolated from a Gaussian smearing of 0.2 eV. Each energy had a search for lower electronic states. rev-vdW-DF2's also tested for a magnet, and the other methods have spin only where it found one. Wavenumbers are with the slab held still, so by the reduced mass the stretch of a bond to one of its atoms is too low, by up to about half where that atom is much the lighter. Reactants and products are each at their lowest found, and apart, from runs that aren't among those timed here. For a metal complex that any cycle doses, a whole silane, H2, O2, O3 and N2O, that is only among the forms in which it lands from the gas. Free molecules and solids were relaxed in rev-vdW-DF2 too, in cells and meshes of their own, and each method has one cutoff for them and the slab. Atoms count as bonded within 1.22 times the sum of their covalent radii plus 0.1 Å, and hollows of different stacking aren't told apart.", "search": "The learned potential PET-MAD began 18 scans and 40 guesses with the bonds half made, and refined the lowest, which it also tried at 24 other places. Another learned potential climbed from 32 copies of the lowest tops. DFT tried 4 of the lowest paths, and a lower one may exist. Moves between sites and conformers are taken to be faster than the step. One calculator jumped between all these structures, which is the likely cause of any warning on its trajectory's energy.", "known_errors": ["Against 15 barriers of small molecules on Ru, Rh, Ir and NiAl, derived from measurements (three are those of functionals that match molecular beams, one of them RPBE), the mean absolute error was 0.41 eV (46% of the mean size) in rev-vdW-DF2, 0.50 (55%) in r²SCAN+rVV10, 0.35 (39%) in optB88-vdW and 0.16 (18%) in RPBE. On average rev-vdW-DF2 put the 7 from the gas 0.56 eV (77%) too low, the 5 splittings on the surface 0.29 eV (31%) too low and the 3 recombinations 0.28 eV (22%) too high. In rev-vdW-DF2, 29 differences between them of over 0.2 eV (0.87 on average) were 58% off, and 86% had the right sign. So rev-vdW-DF2 missed our pass mark (0.2 eV and 25%, with differences under 50% off and 85% right in sign). RPBE met it. Trends between faces are barely tested. No measured case had a halogen, a precursor or a large ligand, or was on Mo or a silicide.", "A random 162 steps were searched again on PET-MAD alone, about three times as hard and from another seed. In rev-vdW-DF2 its top was over 0.1 eV lower (about 14% of a typical barrier) in 24, and that much higher in 11. Only 10 of the lower ones were converged saddles that lead to the products, and those were at most 0.5 eV lower.", "As a test of the program alone, VASP made r²SCAN+rVV10 single points on the same structures for 1099 steps of smaller fragments without spin. Its barriers differed from our DFT code's by a mean 0.004 eV (0.6% of their mean size), and by at most 0.03."], "outcome": "The top is a saddle that was converged on DFT's forces, with a negative curvature along its mode. DFT relaxations from its two sides gave the structures before and after it. Those could stop at 0.05 eV/Å, so either may be a shelf and no true minimum.", "top_above_the_reactants_eV": {"rev-vdW-DF2": 0.17, "r²SCAN+rVV10": 0.24, "optB88-vdW": 0.27, "RPBE": 0.27, "range": "0.10 eV, 42% of their mean size (0.10 eV without RPBE)"}, "top_above_the_free_molecule_eV": {"rev-vdW-DF2": -0.55, "r²SCAN+rVV10": -0.49, "optB88-vdW": -0.58, "RPBE": 0.57, "range": "1.15 eV, 210% of their mean size (0.09 eV without RPBE)", "signs": "differ, but only by RPBE's"}, "reaction_energy_eV": {"rev-vdW-DF2": -1.44, "r²SCAN+rVV10": -1.61, "optB88-vdW": -1.43, "RPBE": -1.43, "range": "0.18 eV, 12% of their mean size (0.18 eV without RPBE)", "signs": "agree"}, "rates": {"about": "By transition-state theory, at kT/h over the highest in free energy of the top and the two sides, with no tunnelling, diffusion or count of equivalent paths. Where two fragments meet, a constant is per site, and is to be multiplied by both coverages. The adsorbate's atoms vibrate harmonically on a rigid slab, with imaginary modes and those under 50 cm⁻¹ raised to that, which understates the entropy of what is loosely bound.", "°C": [200, 300, 400], "forward": {"rev-vdW-DF2_zero_point_change_to_the_top_eV": -0.1, "rev-vdW-DF2_prefactor_over_the_top_at_300_°C_per_s": "1.0e+13", "log10_rate_constant_per_s": {"rev-vdW-DF2": [12.2, 12.4, 12.5], "r²SCAN+rVV10": [11.5, 11.8, 12.0], "optB88-vdW": [11.2, 11.6, 11.8], "RPBE": [11.1, 11.5, 11.8], "range": [1.1, 0.9, 0.7], "range_without_RPBE": [1.0, 0.8, 0.7]}}, "backward": {"rev-vdW-DF2_zero_point_change_to_the_top_eV": -0.08, "rev-vdW-DF2_prefactor_over_the_top_at_300_°C_per_s": "1.3e+13", "log10_rate_constant_per_s": {"rev-vdW-DF2": [-3.3, -0.4, 1.7], "r²SCAN+rVV10": [-5.8, -2.5, -0.1], "optB88-vdW": [-4.1, -1.1, 1.1], "RPBE": [-4.3, -1.2, 1.0], "range": [2.5, 2.1, 1.8], "range_without_RPBE": [2.5, 2.1, 1.8]}}, "from_the_gas": {"about": "Of an ideal gas that is trapped at every collision, and then either leaves or takes this step, on 15 sites a nm².", "collisions_per_site_and_s_at_10_Pa": [4000.0, 3600.0, 3300.0], "log10_chance_per_collision": {"rev-vdW-DF2": [0.0, 0.0, -0.2], "r²SCAN+rVV10": [0.0, -0.1, -0.4], "optB88-vdW": [0.0, 0.0, -0.1], "RPBE": [-10.0, -8.9, -8.0], "range": [10.0, 8.9, 7.9], "range_without_RPBE": [0.0, 0.1, 0.3]}}}, "in_rev-vdW-DF2": {"apart": {"SiHI3*": "no bond to the slab", "H*": "H to 1 Si", "SiI3*": "Si to 1 Si"}, "along_the_path": {"before": {"eV_against_the_top_on_the_structures_mesh": -0.19, "parting_Si2–H3_Å": 1.49, "bonded": "no bond to the slab"}, "top": {"eV_against_the_top_on_the_structures_mesh": 0.0, "parting_Si2–H3_Å": 1.62, "bonded": "I to 1 Si (×2)"}, "after": {"eV_against_the_top_on_the_structures_mesh": -1.29, "parting_Si2–H3_Å": 2.73, "bonded": "I to 1 Si (×3); Si to 1 Si; H to 1 W"}}, "at_the_top": {"bonds_to_the_slab_Å": {"I4–Si(s)": [2.98], "I5–Si(s)": [2.9]}, "own_bonds_Å": {"I1–Si2": 2.5, "Si2–H3": 1.62, "Si2–I4": 2.57, "Si2–I5": 2.59}, "bader_charge_e": -0.19, "bader_charges_e": {"I1": -0.38, "Si2": 1.26, "H3": -0.42, "I4": -0.33, "I5": -0.32}, "work_function_eV": {"clean": 4.63, "with_it": 4.4}, "largest_move_of_a_slab_atom_Å": 0.23, "wavenumbers_cm-1": "207i 14 15 23 26 51 53 57 80 98 297 313 439 666 1220", "structure_Å": "I1 0.00 0.00 3.99; Si2 1.53 -1.25 2.46; H3 1.63 -1.35 0.85; I4 3.96 -0.54 2.93; I5 1.28 -3.80 2.83; Si(s) 4.35 -0.36 -0.03; Si(s) 1.21 -3.69 -0.07"}}, "notes": ["SiHI3* is taken as it lands from the gas, with no full bond from its Si to the slab. A form with one may be much lower, and may be the one in which it lands on another face.", "Past the top further bonds part, to give SiI2* + H* + I*, so the path doesn't end at the equation's products, and any backward rate follows only from detailed balance.", "In RPBE the reactant lies above the free molecule at this structure, so that method's rates here mean little."], "doubts": ["Some of these results are doubtful; see the notes after them."], "notes_on_the_results": {"doubts": ["SiHI3* has a pose 0.85 eV lower in rev-vdW-DF2 that counts as broken, though its Si–I distance is only 3.24 Å, so its energy depends on where a bond is taken to end."]}, "run_times": ["a search for a fragment's poses with the learned potential PET-MAD (89 atoms): 582 s on 16 vCPUs (Intel Xeon).", "a search for a step's saddles with the learned potential PET-MAD (89 atoms): 1,544 s on 16 vCPUs (AMD EPYC).", "rev-vdW-DF2 search for a saddle and its ends in our DFT code, with the learned potential PET-MAD choosing the steps, 2 runs (89 atoms): 1,055 to 1,842 s each on 16 vCPUs (AMD EPYC, Intel Xeon).", "rev-vdW-DF2 relaxation of a slab in our DFT code (84 atoms): 26 s on 16 vCPUs (AMD EPYC).", "rev-vdW-DF2 single point on a slab in our DFT code, with a search for lower electronic states, 3 runs (84 to 89 atoms): 15 to 375 s each on 16 vCPUs (AMD EPYC, Intel Xeon).", "r²SCAN+rVV10 single point on a slab in our DFT code, with a search for lower electronic states, 2 runs (84 to 89 atoms): 90 to 416 s each on 16 vCPUs (AMD EPYC, Intel Xeon).", "optB88-vdW single point on a slab in our DFT code, with a search for lower electronic states, 2 runs (84 to 89 atoms): 30 to 330 s each on 16 vCPUs (AMD EPYC, Intel Xeon).", "RPBE single point on a slab in our DFT code, with a search for lower electronic states, 2 runs (84 to 89 atoms): 39 to 87 s each on 16 vCPUs (Intel Xeon).", "searches for saddles and their ends with a learned potential, and not DFT (89 atoms): 19 s on one shared H100.", "rev-vdW-DF2 force constants of an adsorbate by finite differences in our DFT code (89 atoms): 727 s on 16 vCPUs (Intel Xeon)."]}